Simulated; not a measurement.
{"formula": "C12H16NiS8", "space_group": "P1", "property": "electric field gradients and quadrupole couplings", "method": {"name": "r²SCAN+rVV10", "program": "our DFT code", "known_error": "In our tests on 74 crystals, 83 quadrupole couplings of various elements lay typically 10% from the measured ones, and within 25% four times in five, though small ones can be far off."}, "notes": ["The gradients are for atoms at rest. Vzz is the tensor's principal value of largest size. A coupling is the size of eQVzz/h, for the isotope's tabulated quadrupole moment Q (Stone, IAEA, INDC(NDS)-0833, 2021). A site's number counts its element's sites in the structure's order.", "The gradient at Ni is less sure than the known error says. In our repeats of gradients over 0.3 × 10²¹ V/m² that passed our other checks, our DFT code's and VASP's sizes differed by over a quarter at 17 of 48 sites of Ni and 12 of 44 of Ir, against 4% of all others.", "Our tests had no ²H. Where water or a CH₃, NH₃ or NH₄ group turns, a measured coupling is an average, and can be far smaller."], "caution": "Some of these results are doubtful; see the notes after them.", "values": {"sites": {"Ni": {"Vzz_1e21_V_per_m2": -10.3, "asymmetry": 0.7, "isotope": "61Ni", "quadrupole_coupling_size_MHz": 40.2, "highest_NQR_line_MHz": 21.7}, "C1": {"Vzz_1e21_V_per_m2": -1.1, "asymmetry": 0.26}, "C2": {"Vzz_1e21_V_per_m2": 1.18, "asymmetry": 0.06}, "C3": {"Vzz_1e21_V_per_m2": 2.6, "asymmetry": 0.44}, "C4": {"Vzz_1e21_V_per_m2": -1.15, "asymmetry": 0.21}, "C5": {"Vzz_1e21_V_per_m2": 2.68, "asymmetry": 0.42}, "C6": {"Vzz_1e21_V_per_m2": 1.15, "asymmetry": 0.15}, "C7": {"Vzz_1e21_V_per_m2": 1.14, "asymmetry": 0.08}, "C8": {"Vzz_1e21_V_per_m2": 2.69, "asymmetry": 0.46}, "C9": {"Vzz_1e21_V_per_m2": -1.12, "asymmetry": 0.3}, "C10": {"Vzz_1e21_V_per_m2": 2.67, "asymmetry": 0.46}, "C11": {"Vzz_1e21_V_per_m2": 1.2, "asymmetry": 0.09}, "C12": {"Vzz_1e21_V_per_m2": -1.09, "asymmetry": 0.24}, "H1": {"Vzz_1e21_V_per_m2": 2.76, "asymmetry": 0.04, "isotope": "2H", "quadrupole_coupling_size_MHz": 0.19, "highest_NQR_line_MHz": 0.145}, "H2": {"Vzz_1e21_V_per_m2": 2.74, "asymmetry": 0.03, "isotope": "2H", "quadrupole_coupling_size_MHz": 0.189, "highest_NQR_line_MHz": 0.143}, "H3": {"Vzz_1e21_V_per_m2": 2.64, "asymmetry": 0.01, "isotope": "2H", "quadrupole_coupling_size_MHz": 0.183, "highest_NQR_line_MHz": 0.138}, "H4": {"Vzz_1e21_V_per_m2": 2.81, "asymmetry": 0.03, "isotope": "2H", "quadrupole_coupling_size_MHz": 0.194, "highest_NQR_line_MHz": 0.147}, "H5": {"Vzz_1e21_V_per_m2": 2.73, "asymmetry": 0.04, "isotope": "2H", "quadrupole_coupling_size_MHz": 0.189, "highest_NQR_line_MHz": 0.143}, "H6": {"Vzz_1e21_V_per_m2": 2.77, "asymmetry": 0.03, "isotope": "2H", "quadrupole_coupling_size_MHz": 0.191, "highest_NQR_line_MHz": 0.145}, "H7": {"Vzz_1e21_V_per_m2": 2.63, "asymmetry": 0.01, "isotope": "2H", "quadrupole_coupling_size_MHz": 0.182, "highest_NQR_line_MHz": 0.137}, "H8": {"Vzz_1e21_V_per_m2": 2.82, "asymmetry": 0.03, "isotope": "2H", "quadrupole_coupling_size_MHz": 0.195, "highest_NQR_line_MHz": 0.148}, "H9": {"Vzz_1e21_V_per_m2": 2.83, "asymmetry": 0.03, "isotope": "2H", "quadrupole_coupling_size_MHz": 0.196, "highest_NQR_line_MHz": 0.148}, "H10": {"Vzz_1e21_V_per_m2": 2.73, "asymmetry": 0.03, "isotope": "2H", "quadrupole_coupling_size_MHz": 0.189, "highest_NQR_line_MHz": 0.143}, "H11": {"Vzz_1e21_V_per_m2": 2.62, "asymmetry": 0.02, "isotope": "2H", "quadrupole_coupling_size_MHz": 0.181, "highest_NQR_line_MHz": 0.137}, "H12": {"Vzz_1e21_V_per_m2": 2.76, "asymmetry": 0.03, "isotope": "2H", "quadrupole_coupling_size_MHz": 0.191, "highest_NQR_line_MHz": 0.145}, "H13": {"Vzz_1e21_V_per_m2": 2.82, "asymmetry": 0.03, "isotope": "2H", "quadrupole_coupling_size_MHz": 0.195, "highest_NQR_line_MHz": 0.148}, "H14": {"Vzz_1e21_V_per_m2": 2.64, "asymmetry": 0.02, "isotope": "2H", "quadrupole_coupling_size_MHz": 0.182, "highest_NQR_line_MHz": 0.137}, "H15": {"Vzz_1e21_V_per_m2": 2.76, "asymmetry": 0.04, "isotope": "2H", "quadrupole_coupling_size_MHz": 0.191, "highest_NQR_line_MHz": 0.145}, "H16": {"Vzz_1e21_V_per_m2": 2.73, "asymmetry": 0.03, "isotope": "2H", "quadrupole_coupling_size_MHz": 0.189, "highest_NQR_line_MHz": 0.143}, "S1": {"Vzz_1e21_V_per_m2": -20.7, "asymmetry": 0.9, "Vzz_axis": "at 89° to its shortest bond (to C)", "isotope": "33S", "quadrupole_coupling_size_MHz": 34.7, "highest_NQR_line_MHz": 19.6}, "S2": {"Vzz_1e21_V_per_m2": 15.4, "asymmetry": 0.2, "Vzz_axis": "at 14° to its shortest bond (to C)", "isotope": "33S", "quadrupole_coupling_size_MHz": 25.8, "highest_NQR_line_MHz": 13.0}, "S3": {"Vzz_1e21_V_per_m2": 15.6, "asymmetry": 0.17, "Vzz_axis": "at 14° to its shortest bond (to C)", "isotope": "33S", "quadrupole_coupling_size_MHz": 26.2, "highest_NQR_line_MHz": 13.2}, "S4": {"Vzz_1e21_V_per_m2": -20.9, "asymmetry": 0.9, "Vzz_axis": "at 90° to its shortest bond (to C)", "isotope": "33S", "quadrupole_coupling_size_MHz": 35.0, "highest_NQR_line_MHz": 19.8}, "S5": {"Vzz_1e21_V_per_m2": -20.9, "asymmetry": 0.89, "Vzz_axis": "at 89° to its shortest bond (to C)", "isotope": "33S", "quadrupole_coupling_size_MHz": 35.1, "highest_NQR_line_MHz": 19.7}, "S6": {"Vzz_1e21_V_per_m2": 15.6, "asymmetry": 0.15, "Vzz_axis": "at 14° to its shortest bond (to C)", "isotope": "33S", "quadrupole_coupling_size_MHz": 26.2, "highest_NQR_line_MHz": 13.1}, "S7": {"Vzz_1e21_V_per_m2": 15.4, "asymmetry": 0.17, "Vzz_axis": "at 14° to its shortest bond (to C)", "isotope": "33S", "quadrupole_coupling_size_MHz": 25.9, "highest_NQR_line_MHz": 13.0}, "S8": {"Vzz_1e21_V_per_m2": -20.6, "asymmetry": 0.91, "Vzz_axis": "at 88° to its shortest bond (to C)", "isotope": "33S", "quadrupole_coupling_size_MHz": 34.6, "highest_NQR_line_MHz": 19.5}}}, "structure": {"cell": {"a": 6.851, "b": 7.604, "c": 9.095, "alpha": 71.08, "beta": 75.83, "gamma": 76.81}, "sites": [["Ni", "1a", 0.0018, 0.0001, 0.0004], ["C", "1a", 0.0709, 0.1765, 0.6413], ["C", "1a", 0.1709, 0.4519, 0.1654], ["C", "1a", 0.2159, 0.3892, 0.3325], ["C", "1a", 0.2626, 0.1571, 0.6765], ["C", "1a", 0.4196, 0.2602, 0.348], ["C", "1a", 0.4348, 0.5643, 0.7592], ["C", "1a", 0.5971, 0.3444, 0.2293], ["C", "1a", 0.6266, 0.6086, 0.6367], ["C", "1a", 0.7476, 0.8234, 0.3218], ["C", "1a", 0.7485, 0.718, 0.6848], ["C", "1a", 0.8123, 0.612, 0.844], ["C", "1a", 0.9283, 0.8337, 0.3607], ["H", "1a", 0.014, 0.5252, 0.1639], ["H", "1a", 0.1929, 0.3321, 0.1183], ["H", "1a", 0.2111, 0.512, 0.3717], ["H", "1a", 0.2705, 0.5514, 0.0881], ["H", "1a", 0.3488, 0.6902, 0.7923], ["H", "1a", 0.336, 0.5083, 0.7139], ["H", "1a", 0.4121, 0.124, 0.3349], ["H", "1a", 0.4775, 0.4565, 0.8642], ["H", "1a", 0.5842, 0.3498, 0.1108], ["H", "1a", 0.5985, 0.4862, 0.2334], ["H", "1a", 0.66, 0.8564, 0.6883], ["H", "1a", 0.7426, 0.2563, 0.2523], ["H", "1a", 0.6807, 0.6191, 0.9388], ["H", "1a", 0.722, 0.4784, 0.6182], ["H", "1a", 0.926, 0.6775, 0.8639], ["H", "1a", 0.8752, 0.4645, 0.8507], ["S", "1a", 0.0054, 0.2687, 0.4557], ["S", "1a", 0.1183, 0.9244, 0.212], ["S", "1a", 0.2918, 0.067, 0.8706], ["S", "1a", 0.4823, 0.2168, 0.5422], ["S", "1a", 0.5361, 0.7387, 0.4521], ["S", "1a", 0.7217, 0.9066, 0.127], ["S", "1a", 0.8758, 0.1002, 0.7918], ["S", "1a", 0.9882, 0.7589, 0.5479]], "relaxed_in": "r²SCAN+rVV10", "starting_structure": "a measured one from the Crystallography Open Database"}, "ground_state": {"method": "r²SCAN+rVV10", "program": "our DFT code", "energy_above_hull_meV_per_atom": 115, "magnetic_order": "none"}, "notes_on_the_results": {"notes": ["By Löwdin's projections, S1's p orbital along the axis of Vzz holds 1.75 electrons, and the two across it 1.15 each on average; S4's p orbital along the axis of Vzz holds 1.75 electrons, and the two across it 1.15 each on average; S5's p orbital along the axis of Vzz holds 1.76 electrons, and the two across it 1.15 each on average. These counts move charge from anions to cations, so they compare only between sites with like neighbours, and to about 0.03 electron. In our tests such counts followed large changes of a gradient, but not always those of about 10%.", "Where the asymmetry is near 1, Vzz's sign and axis say little.", "The remaining notes are on the crystal's structure and ground state.", "Its volume ends 6% smaller than in the measured structure from which it began. The calculation leaves out thermal and zero-point expansion.", "In r²SCAN+rVV10, a gap as narrow as this crystal's is often half the real one, or less."]}, "run_times": {"this_property": ["Our DFT code, r²SCAN+rVV10 single point with electric field gradients (37 atoms, 100 k-points): 31 s on 16 vCPUs (Intel Xeon).", "Our DFT code, r²SCAN+rVV10 single point (37 atoms, 100 k-points): 40 s on 16 vCPUs (AMD EPYC).", "Together these used 19 vCPU-minutes."]}}